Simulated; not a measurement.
{"formula": "YTiO3", "space_group": "Pnma", "property": "Bader charges", "method": {"name": "r²SCAN+U (U = 1.4 eV on Ti), with Bader's analysis of the density", "program": "our DFT code", "known_error": "In our tests on over 100 crystals, our DFT code's and VASP's mean charges of an element differed by 0.01 e in the median, and by about 0.3 e at most, in perchlorates, where our DFT code's match a calculation with all the electrons."}, "notes": ["A Bader charge is not an oxidation state: in a salt it's usually smaller, and in an alloy it also counts how the atoms share the space.", "Our own script averages the atoms' charges, and gives any maximum of the density on a bond between two like atoms of a non-metal or metalloid to those atoms.", "The remaining notes are on the crystal's structure and ground state.", "r²SCAN+U can choose the wrong magnetic order, or give one to a crystal that really has none.", "A U can give moments to a compound with one d electron that really has none, as it does the metal SrVO₃, and VO₂, whose ions really pair."], "caution": "The crystal's structure or ground state is in some doubt; see the notes after the results.", "values": {"mean_charges_e": {"Y": 2.22, "Ti": 2.03, "O": -1.42}, "mean_basin_volumes_Å3": {"Y": 12.1, "Ti": 7.8, "O": 12.7}}, "structure": {"cell": {"a": 5.725, "b": 7.613, "c": 5.332}, "sites": [["Y", "4c", 0.0749, 0.25, 0.4768], ["Ti", "4a", 0, 0, 0], ["O", "4c", 0.4553, 0.25, 0.625], ["O", "8d", 0.1894, 0.5585, 0.6903]], "relaxed_in": "r²SCAN+U (U = 1.4 eV on Ti)", "starting_structure": "a measured one from the Crystallography Open Database"}, "ground_state": {"method": "r²SCAN+U", "program": "our DFT code", "energy_above_hull_meV_per_atom": 0, "magnetic_order": "ferromagnetic"}, "notes_on_the_results": {"notes": ["The remaining notes are on the crystal's structure and ground state.", "Learned potentials relaxed some other structures of this formula and put them higher, and DFT didn't calculate them, so one may still be lower."]}, "run_times": {"this_property": ["Our DFT code, r²SCAN+U single point with Bader charges (20 atoms, 200 k-points, spin-polarised): 42 s on 16 vCPUs (Intel Xeon)."]}}